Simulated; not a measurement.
{"formula": "ZnBeGe2N4", "space_group": "I-4", "property": "electronic permittivity and Born charges", "method": {"name": "HSE06 perturbation theory, with the ions held, on the structure from r²SCAN", "program": "dft", "known_error": "In our tests of HSE06 on 19 crystals without moments, the electronic permittivity was typically 2% from the measured one, and at worst 35% too low."}, "notes": ["The indices and the reflectance, at normal incidence, hold well below the gap and above the vibrations, and the polarisability is by Clausius and Mossotti's relation. A single permittivity is a mean over directions, and the single index and the reflectance follow from the mean electronic permittivity. The principal indices are listed lowest first, and the birefringence is their spread.", "Tensors have x along a and y in the plane of a and b, and a Born tensor is that of the atom at its site's listed position, with a row for each direction of the field. An element's sites are numbered in the structure's order.", "The structure's stability wasn't tested in HSE06.", "The remaining notes are on the crystal's structure and ground state.", "The gap in r²SCAN is typically 20 to 30% too narrow, by our tests."], "structure": {"cell": {"a": 4.352, "c": 8.648}, "sites": [["Zn", "2a", 0, 0, 0], ["Be", "2c", 0, 0.5, 0.25], ["Ge", "2b", 0, 0, 0.5], ["Ge", "2d", 0, 0.5, 0.75], ["N", "8g", 0.2286, 0.2429, 0.3658]], "relaxed_in": "r²SCAN", "starting_structure": "a calculated one from the Open Quantum Materials Database"}, "values": {"electronic_permittivity": 5.04, "refractive_index": 2.25, "principal_refractive_indices": [2.236, 2.236, 2.264], "birefringence": 0.028, "reflectance_below_the_gap": 0.147, "electronic_polarisability_Å3_per_formula_unit": 11.2, "electronic_permittivity_tensor": [[5.0, 0, 0], [0, 5.0, 0], [0, 0, 5.13]], "born_charges_e": [{"site": "Zn", "mean": 1.84, "tensor": [[1.87, -0.16, 0], [0.16, 1.87, 0], [0, 0, 1.79]]}, {"site": "Be", "mean": 1.88, "tensor": [[1.98, 0.11, 0], [-0.11, 1.98, 0], [0, 0, 1.68]]}, {"site": "Ge1", "mean": 3.16, "tensor": [[3.03, 0.39, 0], [-0.39, 3.03, 0], [0, 0, 3.41]]}, {"site": "Ge2", "mean": 3.22, "tensor": [[3.13, -0.21, 0], [0.21, 3.13, 0], [0, 0, 3.4]]}, {"site": "N", "mean": -2.53, "tensor": [[-2.59, 0.01, 0.26], [0.08, -2.42, 0.08], [0.22, 0, -2.57]]}]}, "ground_state": {"method": "r²SCAN", "program": "dft", "energy_above_hull_meV_per_atom": 38, "magnetic_order": "none"}, "run_times": {"this_property": ["HSE06 single point (8 atoms, 4×4×4 k-mesh): 9 s on 16 vCPUs (AMD EPYC).", "HSE06 DFPT permittivity and Born charges with their ground state (8 atoms, 4×4×4 k-mesh, 4×4×4 k-mesh for the field's response in a reduced basis, 8×8×8 k-mesh for the sum of the electric susceptibility, 3×3×3 k-mesh for the exact exchange in that response): 4.0 min on 16 vCPUs (AMD EPYC).", "Together these used 67 vCPU-minutes."]}}